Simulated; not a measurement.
{"formula": "Sr3Rh2Ga9", "space_group": "Immm", "property": "relaxed structure and formation energy", "method": {"name": "r²SCAN", "program": "dft", "known_error": "On alloys and other crystals with few anions or none in our tests, it missed measured formation enthalpies by 0.05 eV per atom and volumes by 1.5% on average. Its competing phases and elements may have used any of our builds. Put on one zero, their energies agreed within 0.13 meV per atom in nine of ten, but about one magnetic run in fifty ended in another state."}, "notes": ["A learned potential took the relaxation's first steps, and DFT finished it. No distortion of lower symmetry was looked for, except any that an order of spins or orbitals brings, so the crystal may be unstable against one.", "The hull is built from a list of measured and predicted phases of these elements, in the same method. Most of those were relaxed by a learned potential and then loosely by DFT, which in a few left the potential's cell as it was.", "In our tests the cohesive energies of 22 transition metals missed by 0.4 eV per atom on average, and a compound carries its elements' errors in proportion.", "The states at the Fermi level are averaged over about 0.1 eV.", "A label such as Sr1 counts that element's sites, in the structure's order.", "The formation energy is relative to fcc Sr (ferromagnetic in r²SCAN, unlike the real metal; the moments lower that metal by about 8 meV per Sr atom), fcc Rh and α-Ga.", "Our list of phases has no other structure of this formula, so none was compared."], "values": {"formation_energy_eV_per_atom": -0.543, "energy_above_hull_meV_per_atom": 77, "cohesive_energy_eV_per_atom": 3.53, "band_gap_eV": 0.0, "states_at_fermi_level_per_eV_per_atom": 0.33, "unenhanced_sommerfeld_coefficient_mJ_per_K2_per_mol_of_atoms": 0.77, "density_g_per_cm3": 6.41, "volume_Å3_per_atom": 20.29, "magnetic_order": "none", "dimensions_of_bonding": 3, "is_polar": false, "nearest_neighbours_Å": {"Rh–Ga": 2.51, "Ga–Ga": 2.65, "Sr–Ga": 3.2}, "neighbours": {"Sr1": "12 Ga (4 at 3.28 and 8 at 3.48 Å), 4 Rh at 3.51 Å and 2 Sr at 4.01 Å", "Sr2": "14 Ga at 3.20 to 3.87 Å, 2 Rh at 3.36 Å and 1 Sr at 4.01 Å", "Rh": "8 Ga (2 at 2.51, 4 at 2.62 and 2 at 3.22 Å) and 4 Sr (2 at 3.36 and 2 at 3.51 Å)", "Ga1": "4 Ga at 2.67 Å, 4 Sr at 3.20 Å and 4 Rh at 3.22 Å", "Ga2": "2 Rh at 2.62 Å, 5 Ga at 2.65 to 2.95 Å and 3 Sr (2 at 3.23 and 1 at 3.28 Å)", "Ga3": "1 Rh at 2.51 Å, 6 Ga (3 at 2.65 to 2.76 and 3 at 3.18 to 3.52 Å) and 5 Sr (2 at 3.23, 2 at 3.48 and 1 at 3.57 Å)"}, "lowest_mixture_of_other_formulas": [{"formula": "SrGa2", "space_group": "P6/mmm", "share_of_atoms": 0.612, "formation_energy_eV_per_atom": -0.602, "structure_is_from": "the Materials Project"}, {"formula": "Rh3Ga5", "space_group": "P-1", "share_of_atoms": 0.327, "formation_energy_eV_per_atom": -0.633, "structure_is_from": "the Materials Project"}, {"formula": "SrRh2Ga3", "space_group": "Cmcm", "share_of_atoms": 0.061, "formation_energy_eV_per_atom": -0.736, "structure_is_from": "OQMD"}], "energy_above_that_mixture_meV_per_atom": 77}, "structure": {"cell": {"a": 4.322, "b": 10.314, "c": 12.743}, "sites": [["Sr", "2a", 0, 0, 0], ["Sr", "4i", 0, 0, 0.3144], ["Rh", "4h", 0, 0.2319, 0.5], ["Ga", "2d", 0.5, 0, 0.5], ["Ga", "8l", 0, 0.2844, 0.1159], ["Ga", "8l", 0, 0.3461, 0.3264]], "relaxed_in": "r²SCAN", "before_relaxation": {"source": "a calculated one from the Alexandria database", "space_group": "Immm", "cell": {"a": 4.378, "b": 10.295, "c": 12.88}, "sites": [["Sr", "2a", 0, 0, 0], ["Sr", "4i", 0, 0, 0.3173], ["Rh", "4h", 0, 0.2339, 0.5], ["Ga", "2d", 0.5, 0, 0.5], ["Ga", "8l", 0, 0.2818, 0.117], ["Ga", "8l", 0, 0.3527, 0.3266]]}}, "notes_on_the_results": {"notes": ["No lower state came from starting with parallel or opposed spins."]}, "run_times": {"relaxation_and_ground_state": ["The learned potential PET-MAD, first guess at the structure, which DFT may not use (14 atoms): 15 s on 4 vCPUs (AMD EPYC).", "r²SCAN single point, 4 runs (14 atoms): from 10 s (135 k-points, light settings) to 25 s (40 k-points, spin-polarised) on 4 vCPUs, summing to 68 s.", "r²SCAN single point, 8 runs: from 6 s (14 atoms, 135 k-points, spin-polarised, light settings) to 33 s (28 atoms, 72 k-points, spin-polarised, light settings) on 16 vCPUs, summing to 2.5 min.", "r²SCAN relaxation, 2 runs (14 atoms): 20 s (135 k-points, 7 steps) and 36 s (324 k-points, 4 steps) on 16 vCPUs (Intel Xeon).", "r²SCAN single point with band energies (14 atoms, 160 k-points, bands at 135 k-points): 21 s on 16 vCPUs (Intel Xeon).", "Together these used 66 vCPU-minutes."]}}